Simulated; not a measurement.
{"formula": "Cu2S", "space_group": "R-3m", "property": "electric field gradients and quadrupole couplings", "method": {"name": "r²SCAN", "program": "dft", "known_error": "In our tests on 74 crystals, 83 quadrupole couplings of various elements lay typically 10% from the measured ones, and within 25% four times in five, though small ones can be far off."}, "notes": ["The gradients are for atoms at rest. Vzz is the tensor's principal value of largest size. A coupling is the size of eQVzz/h, for the isotope's tabulated quadrupole moment Q (Stone, IAEA, INDC(NDS)-0833, 2021). A site's number counts its element's sites in the structure's order.", "The remaining notes are on the crystal's structure and ground state.", "r²SCAN puts Cu's and Ag's filled d levels too high, so such a compound's gap is typically 0.6 to 1.1 eV too narrow, and can close."], "caution": "The crystal's structure or ground state is in some doubt; see the notes after the results.", "structure": {"cell": {"a": 7.014, "c": 8.463}, "sites": [["Cu", "3a", 0, 0, 0], ["Cu", "9d", 0.5, 0, 0.5], ["S", "6c", 0, 0, 0.2618]], "relaxed_in": "r²SCAN", "starting_structure": "a calculated one from the Alexandria database"}, "values": {"sites": {"Cu1": {"Vzz_1e21_V_per_m2": -5.92, "asymmetry": 0.0, "Vzz_axis": "along c (towards a neighbouring S)", "isotope": "63Cu", "quadrupole_coupling_size_MHz": 31.5, "highest_NQR_line_MHz": 15.7}, "Cu2": {"Vzz_1e21_V_per_m2": -8.49, "asymmetry": 0.01, "Vzz_axis": "towards a neighbouring S", "isotope": "63Cu", "quadrupole_coupling_size_MHz": 45.2, "highest_NQR_line_MHz": 22.6}, "S": {"Vzz_1e21_V_per_m2": 0.98, "asymmetry": 0.0, "isotope": "33S", "quadrupole_coupling_size_MHz": 1.64, "highest_NQR_line_MHz": 0.819}}}, "ground_state": {"method": "r²SCAN", "program": "dft", "energy_above_hull_meV_per_atom": 76, "magnetic_order": "none"}, "notes_on_the_results": {"notes": ["By Löwdin's projections, Cu1's d orbitals hold 9.79 electrons, and dxy + dx²−y² − (dxz + dyz)/2 − dz² is +0.13, with z along the axis of Vzz; Cu2's d orbitals hold 9.78 electrons, and dxy + dx²−y² − (dxz + dyz)/2 − dz² is +0.15, with z along the axis of Vzz. These counts move charge from anions to cations, so they compare only between sites with like neighbours, and to about 0.03 electron. A positive imbalance makes Vzz more positive, but uneven p orbitals, which aren't counted, often outweigh it.", "The remaining notes are on the crystal's structure and ground state.", "The crystal's relaxation began in space group C2/m with 6 atoms in the primitive cell, and ended within 0.03 Å of the higher symmetry of space group R-3m.", "Another structure of this formula, one from the Materials Project in space group P2_1/c, lies 57 meV per atom below the crystal.", "Another structure of this formula, one from the Materials Project in space group P4_32_12, lies 52 meV per atom below the crystal."]}, "run_times": {"this_property": ["r²SCAN single point with electric field gradients (6 atoms, 320 k-points): 23 s on 4 vCPUs (Intel Xeon).", "r²SCAN single point (6 atoms, 320 k-points): 22 s on 4 vCPUs (Intel Xeon).", "Together these used 3.0 vCPU-minutes."]}}